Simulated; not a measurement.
{"material": "amorphous Fe₈₁B₁₄Si₅", "nominal_atomic_percent": {"B": 14.0, "Fe": 81.0, "Si": 5.0}, "how_its_cells_were_made": "The learned potential PET-OMat-S 1.0 cooled 4 melts of about 100 atoms (starting temperature 2400 to 2600 K) at 67 to 72 K/ps, with its pressure corrected to DFT's, to 45% of their starting temperature, and then to 300 K in a few ps. VASP, in r²SCAN at one k-point, with collinear spin from a ferromagnetic start, then relaxed each glass's atoms and volume at 0 K. So fast a quench leaves more disorder than a real glass has, and the composition may really crystallise or unmix.", "cell": "Number 4 of 4. One cell's values scatter about the glass's.", "atoms_in_the_cell": {"B": 14, "Fe": 81, "Si": 5}, "structure": {"method": "A learned potential's quench, relaxed in r²SCAN by VASP.", "cubic_cell_side_angstrom": 10.337, "positions_angstrom": {"B": [[3.29, 10.01, 7.18], [8.25, 7.46, 5.55], [5.56, 4.12, 8.42], [9.56, 5.37, 2.5], [6.25, 2.72, 3.36], [3.06, 4.0, 4.88], [3.77, 2.87, 1.37], [4.88, 6.56, 5.55], [9.54, 0.03, 3.78], [3.44, 7.43, 5.17], [1.9, 2.87, 4.14], [8.46, 9.14, 6.02], [6.98, 9.42, 8.75], [2.75, 6.23, 2.1]], "Fe": [[3.61, 6.38, 8.99], [9.76, 7.79, 7.01], [9.52, 3.81, 7.92], [8.01, 7.62, 9.15], [0.23, 9.93, 5.76], [8.01, 2.02, 7.52], [0.26, 1.68, 4.44], [5.56, 7.82, 9.09], [1.07, 5.14, 1.51], [4.19, 2.4, 3.9], [1.33, 5.21, 9.27], [9.19, 9.01, 2.28], [2.33, 1.23, 5.49], [2.25, 1.51, 2.47], [3.05, 5.57, 6.43], [6.93, 4.07, 6.78], [5.66, 6.54, 2.99], [3.22, 9.78, 1.35], [7.37, 8.92, 4.12], [5.41, 9.05, 2.53], [6.76, 0.08, 6.73], [5.25, 4.45, 4.65], [4.38, 7.42, 0.92], [5.47, 5.87, 7.43], [1.38, 7.28, 5.37], [0.73, 7.05, 2.89], [7.69, 4.3, 3.53], [9.12, 3.39, 5.49], [6.96, 1.06, 9.67], [5.71, 5.6, 10.02], [3.44, 5.89, 3.95], [4.6, 0.68, 5.95], [0.17, 8.31, 9.33], [6.54, 2.34, 5.4], [7.61, 5.26, 1.12], [6.13, 0.6, 3.98], [8.95, 10.03, 7.95], [0.15, 1.54, 7.16], [3.48, 3.86, 8.75], [9.36, 1.81, 9.64], [1.68, 2.88, 0.65], [8.77, 9.7, 10.33], [5.5, 9.69, 0.22], [6.73, 8.06, 6.9], [5.4, 3.17, 10.32], [9.41, 5.84, 4.85], [7.54, 2.68, 1.3], [1.99, 7.15, 0.39], [4.22, 3.2, 6.47], [9.65, 3.99, 0.4], [2.69, 9.27, 5.38], [8.2, 5.96, 7.15], [5.01, 10.12, 8.29], [6.84, 6.16, 5.08], [3.08, 9.0, 9.38], [5.56, 2.11, 8.02], [8.58, 0.82, 5.51], [5.13, 8.63, 4.89], [8.24, 1.81, 3.42], [3.95, 8.03, 7.1], [2.74, 4.02, 2.72], [3.47, 4.93, 0.6], [8.21, 6.83, 3.04], [0.88, 9.18, 1.11], [5.17, 1.3, 1.83], [9.74, 8.3, 4.44], [9.59, 6.94, 0.85], [7.04, 7.85, 1.11], [1.56, 3.42, 6.41], [9.97, 1.09, 1.72], [1.13, 4.89, 4.38], [2.9, 1.5, 7.94], [0.41, 5.5, 6.87], [1.23, 9.76, 3.44], [1.16, 0.58, 9.75], [7.51, 3.77, 9.29], [10.32, 3.35, 2.84], [5.38, 4.12, 2.14], [3.09, 8.08, 3.09], [1.42, 9.57, 7.64], [3.79, 1.31, 10.15]], "Si": [[1.74, 7.24, 7.87], [3.77, 0.06, 3.65], [9.36, 5.77, 9.15], [7.32, 0.13, 1.78], [1.14, 2.89, 8.78]]}}, "density": {"method": "The volume that VASP's r²SCAN gave after the learned potential's quench.", "known_error": "Against 31 measured amorphous metals it was 3% high on average, and its root-mean-square error in a change was 9%.", "g_per_cm3": 7.24}}